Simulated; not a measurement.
{"formula": "Cs3ScBi2", "space_group": "Ibam", "property": "refractive index and optical absorption", "method": {"name": "r²SCAN+rVV10 by independent particles, moved to HSE06's gap, without excitons, local fields, phonons or spin–orbit coupling", "program": "dft", "known_error": "In our tests on 54 crystals with direct gaps over 1.2 eV, it missed the refractive index measured below the gap by 3% on average, while Abbe numbers were about a quarter too high, and absorption near the edge was often only half the measured."}, "notes": ["If p, d or f levels of Bi form a band edge, spin–orbit coupling mixes them, which can brighten a weak or forbidden transition, though not one that parity forbids, and can shrink the spread between polarisations.", "The onsets share the error of HSE06's gap. In our tests on 56 compounds of Tl, Pb or Bi, HSE06 without spin–orbit coupling missed the measured gap by 0.5 eV on average, and was usually too wide.", "The remaining notes are on the crystal's structure and ground state.", "The ground state's two gaps alone don't show whether spin–orbit coupling has inverted the bands.", "Without spin–orbit coupling, the gap in r²SCAN+rVV10 of a compound of Pb, Bi or Po can be far wider than the real one, as it is in PbTe and Bi₂Te₃.", "With spin–orbit coupling a gap in r²SCAN+rVV10 is usually too narrow, unless the bands are inverted, so it needn't be nearer the real one than the gap without."], "caution": "Some of these results are doubtful; see the notes after them.", "values": {"refractive_index_at_long_wavelengths": 2.63, "electronic_permittivity": 6.94, "refractive_index_at_589_nm": 3.52, "refractive_index_at_589_nm_by_polarisation": {"along a": 3.84, "along b": 3.3, "along c": 3.42}, "birefringence_at_long_wavelengths": 0.204, "birefringence_at_589_nm": 0.543, "abbe_number": null, "onset_of_direct_absorption_at_1_per_μm_eV": 1.44, "onset_above_band_gap_eV": 0.5, "onset_of_direct_absorption_at_10_per_μm_eV": 1.95, "direct_absorption_at_589_nm_per_μm": 23, "efficiency_of_an_ideal_solar_cell_0.5_μm_thick_by_direct_absorption_percent": 18.2}, "structure": {"cell": {"a": 9.112, "b": 16.795, "c": 7.61}, "sites": [["Cs", "4a", 0, 0, 0.25], ["Cs", "8j", 0.2248, 0.321, 0], ["Sc", "4b", 0.5, 0, 0.25], ["Bi", "8j", 0.1791, 0.5932, 0]], "relaxed_in": "r²SCAN+rVV10", "starting_structure": "a guess, made by putting other elements into another crystal's structure, and relaxing or resizing it with learned potentials"}, "ground_state": {"method": "r²SCAN+rVV10", "program": "dft", "energy_above_hull_meV_per_atom": 0, "magnetic_order": "none"}, "notes_on_the_results": {"notes": ["Every transition is moved up by 0.22 eV, which makes the least direct gap 0.93 eV, as in HSE06. That is also its band gap.", "The transition across r²SCAN+rVV10's least direct gap, at Γ, is forbidden or nearly so: its Kane energy 2|p|²/m is under 0.01 eV. The first transition at that point whose mean Kane energy is 1 eV or more lies 0.47 eV higher.", "Direct absorption that is under 1 per μm, but can still matter in a thick piece, begins at the least direct gap of 0.93 eV.", "Some polarisation reaches 1 per μm at 1.40 eV, and at 1.68 eV all of them do, a spread of 0.27 eV. By axis, it is first reached at 1.68 eV along a, 1.66 eV along b and 1.40 eV along c.", "Up to 8 eV, the mean ε₂, smoothed by 0.1 eV, has peaks of 8.0 at 2.2 eV, 8.6 at 3.1 eV and 6.6 at 4.7 eV.", "Light of 589 nm lies above the direct gap, so the index there is the real part of a complex one, which we haven't tested and which can change fast with the wavelength. The mean index doesn't rise from 656 nm to 486, where it is 3.40 and 2.84, so it has no Abbe number.", "Sunlight (AM1.5G) offers 51.7 mA/cm² above the band gap of 0.93 eV, of which a film 500 nm thick on a mirror, with no reflection at its front, absorbs 31.3. With only the radiative loss of a perfect absorber with that gap, a film's efficiency would be 18.2%.", "Spin–orbit coupling, which is left out, narrows the least direct gap by 0.19 eV, and may move the onsets by as much.", "Spin–orbit coupling may invert these bands, which would make this spectrum's edge false."]}, "run_times": {"this_property": ["HSE06 single point with band energies (12 atoms, 32 k-points, bands at 1 k-point): 20 s on 32 vCPUs (AMD EPYC).", "r²SCAN+rVV10 single point with independent-particle optics (12 atoms, 72 k-points, 36-point k-mesh for the optics, 173 bands, k·p interpolation between the k-points): 1.7 min on 4 vCPUs (AMD EPYC).", "r²SCAN+rVV10 single point with independent-particle optics (12 atoms, 72 k-points, 1 k-point for the optics, 34 empty bands): 95 s on 4 vCPUs (Intel Xeon).", "Together these used 24 vCPU-minutes."]}}